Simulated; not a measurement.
{"step": "HCO* → CO* + H*", "face": "TiN(100)", "about": "Part of a network of reactions for the thermal atomic layer deposition of TiN on itself. The slab was cut from the crystal at rev-vdW-DF2's lattice (a = 4.230 Å), and is 6.4 Å thick, with its lowest 50% of atoms held and N and Ti outermost. In rev-vdW-DF2 it had the lowest surface energy of 6 endings with the film's own formula, of 6 low-index faces that aren't polar, each in its smallest cell. In rev-vdW-DF2's tests of this slab with Cl, CO and an adatom, a finer k-mesh than the energies' moved an energy of adsorption by up to 0.03 eV (1.4%), a wider cell (where the site was the same) by 0.010 eV (0.5%), and more held layers by 0.12 eV (6.2%), where the percentages are of those energies' mean size. Its low work function can bring the program's warning of density in the vacuum, but 7.5 Å more vacuum moved the energies of NH₃, NH₂ and Br by under 0.001 eV (0.1% of their binding). Vibrations are taken on a rigid slab, so by the reduced mass the stretch of a bond to one of its N, other than H's, can be a quarter or more too low.", "method": "Plane-wave PAW DFT in our DFT code. rev-vdW-DF2 made the structures and vibrations, from starts that learned potentials proposed, and r²SCAN+rVV10, optB88-vdW and RPBE are single points on those structures. optB88-vdW is close kin to rev-vdW-DF2, so their agreement shows little, and RPBE has no dispersion, so it binds large fragments too weakly. A star marks what is adsorbed. Each fragment is alone in its cell on a clean face, where a film that grows is crowded and rough. Energies are electronic, with no zero-point energy unless they say so. The slab is Ti48N48, with its lowest 48 atoms held, in a cell of 1.07 nm² by 22.5 Å, with a dipole correction. Its k-mesh is 2×2 shifted for structures and 3×3 for energies, which are extrapolated from a Gaussian smearing of 0.2 eV. Each energy had a search for lower electronic states. rev-vdW-DF2's also tested for a magnet, and the other methods have spin only where it found one. Wavenumbers are with the slab held still, so by the reduced mass the stretch of a bond to one of its atoms is too low, by up to about half where that atom is much the lighter. Reactants and products are each at their lowest found, and apart, from runs that aren't among those timed here. Atoms count as bonded within 1.22 times the sum of their covalent radii plus 0.1 Å, and hollows of different stacking aren't told apart.", "search": "The learned potential PET-MAD began 18 scans and 40 guesses with the bonds half made, and refined the lowest, which it also tried at 24 other places. Another learned potential climbed from 32 copies of the lowest tops. DFT tried 2 of the lowest paths, and a lower one may exist. Moves between sites and conformers are taken to be faster than the step. One calculator jumped between all these structures, which is the likely cause of any warning on its trajectory's energy.", "known_errors": ["Against 15 barriers of small molecules on Ru, Rh, Ir and NiAl, derived from measurements (three are those of functionals that match molecular beams, one of them RPBE), the mean absolute error was 0.41 eV (46% of the mean size) in rev-vdW-DF2, 0.50 (55%) in r²SCAN+rVV10, 0.35 (39%) in optB88-vdW and 0.16 (18%) in RPBE. On average rev-vdW-DF2 put the 7 from the gas 0.56 eV (77%) too low, the 5 splittings on the surface 0.29 eV (31%) too low and the 3 recombinations 0.28 eV (22%) too high. In rev-vdW-DF2, 29 differences between them of over 0.2 eV (0.87 on average) were 58% off, and 86% had the right sign. So rev-vdW-DF2 missed our pass mark (0.2 eV and 25%, with differences under 50% off and 85% right in sign). RPBE met it. Trends between faces are barely tested. No measured case had a halogen, a precursor or a large ligand, or was on Mo or a silicide.", "A random 162 steps were searched again on PET-MAD alone, about three times as hard and from another seed. In rev-vdW-DF2 its top was over 0.1 eV lower (about 14% of a typical barrier) in 24, and that much higher in 11. Only 10 of the lower ones were converged saddles that lead to the products, and those were at most 0.5 eV lower.", "As a test of the program alone, VASP made r²SCAN+rVV10 single points on the same structures for 1099 steps of smaller fragments without spin. Its barriers differed from our DFT code's by a mean 0.004 eV (0.6% of their mean size), and by at most 0.03."], "outcome": "The top is a saddle that was converged on DFT's forces, with a negative curvature along its mode. DFT relaxations from its two sides gave the structures before and after it. Those could stop at 0.05 eV/Å, so either may be a shelf and no true minimum.", "top_above_the_reactants_eV": {"rev-vdW-DF2": 0.62, "r²SCAN+rVV10": 0.56, "optB88-vdW": 0.51, "RPBE": 0.34, "range": "0.28 eV, 55% of their mean size (0.11 eV without RPBE)"}, "reaction_energy_eV": {"rev-vdW-DF2": 0.37, "r²SCAN+rVV10": 0.26, "optB88-vdW": 0.2, "RPBE": 0.03, "range": "0.34 eV, 158% of their mean size (0.17 eV without RPBE)", "signs": "too near zero to tell"}, "rates": {"about": "By transition-state theory, at kT/h over the highest in free energy of the top and the two sides, with no tunnelling, diffusion or count of equivalent paths. Where two fragments meet, a constant is per site, and is to be multiplied by both coverages. The adsorbate's atoms vibrate harmonically on a rigid slab, with imaginary modes and those under 50 cm⁻¹ raised to that, which understates the entropy of what is loosely bound.", "°C": [200, 300, 400], "forward": {"rev-vdW-DF2_zero_point_change_to_the_top_eV": -0.19, "rev-vdW-DF2_prefactor_over_the_top_at_300_°C_per_s": "6.3e+13", "log10_rate_constant_per_s": {"rev-vdW-DF2": [9.1, 10.0, 10.7], "r²SCAN+rVV10": [9.7, 10.5, 11.1], "optB88-vdW": [10.3, 11.0, 11.6], "RPBE": [12.1, 12.5, 12.8], "range": [3.0, 2.5, 2.1], "range_without_RPBE": [1.2, 1.0, 0.9]}}, "backward": {"rev-vdW-DF2_zero_point_change_to_the_top_eV": -0.02, "rev-vdW-DF2_prefactor_over_the_top_at_300_°C_per_s": "3.0e+12", "log10_rate_constant_per_s": {"rev-vdW-DF2": [10.0, 10.4, 10.8], "r²SCAN+rVV10": [9.4, 10.0, 10.4], "optB88-vdW": [9.5, 10.0, 10.4], "RPBE": [9.4, 10.0, 10.3], "range": [0.6, 0.4, 0.5], "range_without_RPBE": [0.6, 0.4, 0.4]}}}, "in_rev-vdW-DF2": {"apart": {"HCO*": "C to 1 N and 1 Ti; O to 1 Ti", "CO*": "C to 1 Ti", "H*": "H to 1 Ti"}, "along_the_path": {"before": {"eV_against_the_top_on_the_structures_mesh": -0.08, "parting_C1–H2_Å": 1.24, "bonded": "C to 1 Ti"}, "top": {"eV_against_the_top_on_the_structures_mesh": 0.0, "parting_C1–H2_Å": 1.67, "bonded": "C to 1 Ti; H to 1 Ti"}, "after": {"eV_against_the_top_on_the_structures_mesh": -0.25, "parting_C1–H2_Å": 2.96, "bonded": "C to 1 Ti; H to 1 Ti"}}, "at_the_top": {"bonds_to_the_slab_Å": {"C1–Ti(s)": [2.27], "H2–Ti(s)": [1.9]}, "own_bonds_Å": {"C1–O3": 1.16}, "bader_charge_e": -0.61, "bader_charges_e": {"C1": 0.87, "H2": -0.35, "O3": -1.13}, "work_function_eV": {"clean": 3.17, "with_it": 3.89}, "d_band_centre_of_the_bonded_atoms_when_clean_eV": 0.79, "largest_move_of_a_slab_atom_Å": 0.14, "wavenumbers_cm-1": "419i 27 126 248 344 464 631 1287 1923", "structure_Å": "C1 0.00 0.00 2.12; H2 0.92 1.35 1.78; O3 -0.09 -0.11 3.27; Ti(s) -0.39 -0.60 -0.04; Ti(s) 1.26 1.87 -0.01"}}, "run_times": ["a search for a fragment's poses with the learned potential PET-MAD (99 atoms): 122 s on 16 vCPUs (Intel Xeon).", "a search for a step's saddles with the learned potential PET-MAD (99 atoms): 968 s on 16 vCPUs (AMD EPYC).", "rev-vdW-DF2 search for a saddle and its ends in our DFT code, with the learned potential PET-MAD choosing the steps (99 atoms): 588 s on 16 vCPUs (Intel Xeon).", "rev-vdW-DF2 relaxation of a slab in our DFT code (96 atoms): 72 s on 16 vCPUs (Intel Xeon).", "rev-vdW-DF2 single point on a slab in our DFT code, with a search for lower electronic states, 3 runs (96 to 99 atoms): 50 to 319 s each on 16 vCPUs (AMD EPYC, Intel Xeon).", "r²SCAN+rVV10 single point on a slab in our DFT code, with a search for lower electronic states, 2 runs (96 to 99 atoms): 131 to 267 s each on 16 vCPUs (AMD EPYC, Intel Xeon).", "optB88-vdW single point on a slab in our DFT code, with a search for lower electronic states, 2 runs (96 to 99 atoms): 80 to 105 s each on 16 vCPUs (Intel Xeon).", "RPBE single point on a slab in our DFT code, with a search for lower electronic states, 2 runs (96 to 99 atoms): 47 to 61 s each on 16 vCPUs (AMD EPYC, Intel Xeon).", "searches for saddles and their ends with a learned potential, and not DFT (99 atoms): 18 s on one shared H100.", "rev-vdW-DF2 force constants of an adsorbate by finite differences in our DFT code (99 atoms): 348 s on 16 vCPUs (AMD EPYC)."]}